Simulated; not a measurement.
{"formula": "SrCa3N2Br2", "space_group": "Pm", "property": "orbital make-up of the electronic states", "method": {"name": "r²SCAN, with Löwdin's projections of the states", "program": "our DFT code", "known_error": "In our tests on 61 crystals, our DFT code and VASP agreed within 0.05 eV on a centre and 1 point on a share nine times in ten, but another choice of orbitals often changes a share by 10 to 60% of itself, and typically moves a centre by 0.1 eV, or by 0.3 for an early metal's d and 0.7 for a metal's p."}, "notes": ["Our DFT code projects the states on free atoms' orbitals, made orthogonal by Löwdin's method, and our own script averages over energy, so counts and shares are approximate.", "A shell's centre is the mean energy of the middle 80% of its filled states, over all its element's atoms, and its marks are the means around their 10% and 90% points. Its count includes its share of the bonds, so a formally empty shell has one too.", "What a shell has below the lowest energy that is counted, as in the 2s bands of N, O and F, is left out, so its count can be short.", "Energies are from the valence-band top, and states are counted down to −12 eV. A shell may have gaps between its marks, so its centre is a mean and needn't be a level. Weight in a distant band can pull a mark far out, and the centre too.", "The shares of the highest filled and the lowest empty state are means over any states that are degenerate with them. Those within 0.3 eV can differ, since a flatter band nearby can outweigh that state.", "The rest of the states lies in shells that aren't named, such as most elements' outer s, or in no orbital, as between the atoms. Most metals' empty p shells aren't projected on, so their neighbours' counts and shares take in part of that weight.", "The empty d shells of Sr and Ca are projected on for the shares, and not for the counts.", "The d shells of Sr and Ca are wide enough to take in part of the neighbours' states, so their weight in the filled states can be too high.", "These states are calculated without spin–orbit coupling, which would split Br 4p.", "The remaining notes are on the crystal's structure and ground state.", "The gap in r²SCAN is typically 20 to 30% too narrow, by our tests."], "values": {"filled_shells": {"N 2p": {"electrons_per_atom": 4.9, "centre_eV": -0.4, "lower_mark_eV": -1.0, "upper_mark_eV": -0.1}, "Br 4p": {"electrons_per_atom": 5.7, "centre_eV": -3.97, "lower_mark_eV": -4.8, "upper_mark_eV": -2.9}}, "shares_within_0.3_eV_of_the_valence_band_top_percent": {"N 2p": 76, "Ca 3d": 14, "Sr 4d": 5, "Br 4p": 1, "the rest": 4}, "shares_within_0.3_eV_of_the_conduction_band_bottom_percent": {"Ca 3d": 64, "Sr 4d": 29, "N 2p": 1, "Br 4p": 1, "the rest": 6}, "shares_of_the_highest_filled_state_percent": {"N 2p": 78, "Ca 3d": 10, "Sr 4d": 8, "Br 4p": 2, "the rest": 3}, "shares_of_the_lowest_empty_state_percent": {"Ca 3d": 63, "Sr 4d": 30, "the rest": 7}}, "structure": {"cell": {"a": 6.513, "b": 3.759, "c": 7.338, "beta": 107.29}, "sites": [["Sr", "1a", 0, 0, 0], ["Ca", "1a", 0.4543, 0, 0.3661], ["Ca", "1b", 0.5046, 0.5, 0.0223], ["Ca", "1b", 0.9551, 0.5, 0.3656], ["N", "1a", 0.725, 0, 0.1929], ["N", "1b", 0.2367, 0.5, 0.1951], ["Br", "1a", 0.2345, 0, 0.6838], ["Br", "1b", 0.7195, 0.5, 0.6756]], "relaxed_in": "r²SCAN", "starting_structure": "a calculated one from the Materials Project"}, "ground_state": {"method": "r²SCAN", "program": "our DFT code", "energy_above_hull_meV_per_atom": 13, "magnetic_order": "none"}, "run_times": {"this_property": ["Our DFT code, r²SCAN single point with density of states, 2 runs (8 atoms, 112 k-points, 1,080-point k-mesh for the density of states): 35 to 39 s each on 16 vCPUs (Intel Xeon).", "Of these, the runs added for the analysis of the shells (methods run: r²SCAN) used 9.3 vCPU-minutes.", "Of these, the runs added for the analysis of the band edges (methods run: r²SCAN) used 10 vCPU-minutes.", "A calculation may also rest on runs that weren't added for it."]}}